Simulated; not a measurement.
{"formula": "Mg2GaSbN4", "space_group": "Pmn2_1", "property": "point defect", "of": {"defect": "Mg on Ga's site"}, "method": {"name": "DD-RSH-CAM supercell at one k-point, with the atoms held where r²SCAN left them after a search in PBEsol, and corrected for its size", "program": "VASP 6.6.1, with our DFT code for the band gap and the permittivities, and pydefect 0.10.1 for the correction"}, "notes": ["Charges from +1 to −1 were calculated, in a supercell of 64 atoms whose images lie 10.3 Å apart. There, at one mean-value k-point, away from Γ, VASP relaxed ten defect structures with PBEsol, and then, with r²SCAN, the best at each charge that the defect held. A relaxation stops, often at its first step in the second functional, once it is predicted to gain under 4 meV more in the first or 8 meV in the second, and that gain is counted. One that runs out of steps may have up to 50 meV left. The size correction (after Kumagai and Oba) uses a static permittivity of 7.9 to 9.8 by axis.", "VASP then ran DD-RSH-CAM on three of the defect's structures and on the perfect cell, with the atoms held. Those are the states that were stable in r²SCAN or might become so, and the hybrid hasn't tested any other charge. The valence-band top is the perfect cell's highest level, moved by r²SCAN's step from its k-point to the true top, and the gap of 3.2 eV is DD-RSH-CAM's by our DFT code. These values leave out spin–orbit coupling, which hardly changes the ground state's gap. DD-RSH-CAM's share of exact exchange falls from 100% at short range to 19% at long range, which is the inverse of the crystal's electronic permittivity, and is half way between at 0.4 Å.", "Only the nearest neighbours are listed, so longer bonds may be left out.", "The remaining notes are on the crystal's structure and ground state.", "The gap in r²SCAN is typically 20 to 30% too narrow, by our tests."], "caution": "Some of these results are doubtful; see the notes after them.", "values": {"host_band_gap_eV": 3.22, "stable_charges": [0, -1], "further_charges_may_be_stable": true, "transition_levels": [{"charges": "0/-1", "above_valence_band_eV": 1.03, "below_conduction_band_eV": 2.19}]}, "structure": {"cell": {"a": 6.55, "b": 5.872, "c": 5.34}, "sites": [["Mg", "4b", 0.2497, 0.1658, 0], ["Ga", "2a", 0, 0.3377, 0.4949], ["Sb", "2a", 0, 0.6579, 0.9945], ["N", "2a", 0, 0.3436, 0.1298], ["N", "2a", 0, 0.6499, 0.6212], ["N", "4b", 0.2482, 0.1757, 0.6063]], "relaxed_in": "r²SCAN", "starting_structure": "a calculated one from the Alexandria database"}, "ground_state": {"method": "r²SCAN", "program": "our DFT code", "energy_above_hull_meV_per_atom": 0, "magnetic_order": "none"}, "notes_on_the_results": {"notes": ["As the Fermi level rises through the gap, the defect's charge goes from 0 to −1. (0/−1) lies 1.03 eV above the valence-band top and 2.19 eV below the conduction-band bottom. No positive state was found to be stable in the gap (but no starting structure put a second hole into the first one's distortion).", "Counting from the valence-band top, the study from r²SCAN's energies, in HSE06's gap of 2.6 eV, has (0/−1) at 0.72 eV. That puts (0/−1) 1.92 eV below HSE06's conduction-band bottom. That study's energy at a charge of 0 isn't plain r²SCAN's, whose self-interaction tends to spread a carrier. The trapped hole's energy is taken from its orbital, as calculated in the same structure without that carrier.", "At a charge of −1, it has 4 N at 2.05 Å, where Ga had 4 N at 1.95 to 1.98 Å. At a charge of 0, with one unpaired electron and 57% of the atoms' spin on one N, it has 4 N at 2.04 to 2.08 Å, where Ga had 4 N at 1.95 to 1.98 Å.", "At a charge of 0, DD-RSH-CAM leaves a force of 0.8 eV/Å, net of any in the perfect cell, on an atom, so that state might gain up to some tenths of an eV by relaxing. With self-interaction taken out, the study in r²SCAN traps a hole 0.72 eV from the valence-band top, at a charge of 0. Methods can differ by half an eV or more on such a carrier, even on one structure."], "on_the_method": {"known_error": "This sort of defect wasn't checked systematically, but donors' levels deeper than 0.1 eV were 0.4 eV from measured ones on average, and anion vacancies' 0.2 eV."}}, "run_times": {"this_property": ["Our DFT code, r²SCAN DFPT permittivity and Born charges with their ground state (16 atoms, 72 k-points, 336-point k-mesh for the density and further k-points of its own for the field's response): 70 s on 16 vCPUs (AMD EPYC).", "Our DFT code, RPA@r²SCAN dielectric matrix at one q-point with its ground state (16 atoms, 2 k-points, 857 empty bands, 150 eV screening cutoff): 16 s on 16 vCPUs (AMD EPYC).", "Our DFT code, DD-RSH-CAM single point (16 atoms, 54 k-points): 57 s on 16 vCPUs (AMD EPYC).", "Our DFT code, DD-RSH-CAM's screened stand-in single point with band energies (16 atoms, 54 k-points, bands at 2 k-points): 91 s on 16 vCPUs (AMD EPYC).", "Our DFT code, r²SCAN single point (16 atoms, 48 k-points): 5 s on 4 vCPUs (AMD EPYC 9R45).", "Our DFT code, HSE06 single point with band energies (16 atoms, 54 k-points, bands at 2 k-points): 60 s on 16 vCPUs (AMD EPYC).", "Our DFT code, r²SCAN single point with band energies (16 atoms, 108 k-points, bands at 4 k-points): 16 s on 4 vCPUs (AMD EPYC).", "Our DFT code, r²SCAN DFPT Γ-point phonons, permittivity and Born charges with their ground state (16 atoms, 72 k-points, 336-point k-mesh for the density and further k-points of its own for the field's response): 1.8 min on 16 vCPUs (AMD EPYC).", "pydefect, finite-size charge corrections, 16 runs: 2 to 3 s each on 4 vCPUs (Intel Xeon), summing to 33 s.", "Its runs, timed or not, include those on the perfect crystal, and the semilocal search for the defect's structures."]}}